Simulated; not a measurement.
{"material": "Pm-3m PdCu₃(100) on I4/mmm In(001)", "family": "joints between two conductors", "design": {"substrate": "In", "film": "PdCu3", "fit": 1}, "method": "One abrupt interface between two stoichiometric slabs in vacuum, at 0 K, with the film strained to the substrate. Each crystal was relaxed beforehand in r²SCAN+rVV10 in VASP. The learned potential PET-MAD ranked its faces and endings, and with D3 chose the arrangement, and but for a ferromagnet set the film's thinning and inner displacements and each slab's far face, which DFT holds as they are. r²SCAN+rVV10 in our DFT code (PAW, 480 eV, dipole correction) relaxed up to 6 Å on each side of the interface, and the same atoms of each slab alone, for up to three pairs of endings. The values are those of the pair with the highest work of separation less what its two cuts cost in the potential.", "check_against_measurements": {"summary": "The works were compared with published values for 30 pairs. The 6 pairs of solid elements, whose values rest on estimated surface energies, were 0.27 J/m² off (root mean square), but the 24 of a metal on a carbide, nitride or boride, mostly measured as liquid drops and then raised by 28% (the median by which the solid metals' calculated surface energies exceed their liquids' measured surface tensions), were 1.3 J/m² too high on average, and their differences hardly beat predicting none (1.15 against 1.26 J/m²). The work functions of 41 faces, nearly all of elements, were 0.31 eV off, and 0.11 eV too low on average. Works between other compounds, and the distance, are unchecked. About a fifth of the library was added after this comparison: most of its magnets, ordered alloys and semimetals, every crystal of over 24 atoms, and those with Pr, Nd or a noble gas.", "properties": {"work of separation": {"bar": "missed, with an error in a change of 1.18 J/m², against a bar of 0.45 and 1.44 for predicting no change", "least_change_taken_as_resolved": "1.45 J/m²"}, "contact potential": {"bar": "missed, with an error in a change of 0.41 eV, against a bar of 0.30 and 0.82 for predicting no change", "least_change_taken_as_resolved": "0.45 eV"}}}, "warnings": ["Nothing tests whether the two crystals would react, or whether this interface could be grown. Other faces, endings or oxygen contents can give very different values."], "caution": "Some of these results are doubtful; see the notes after them.", "substrate": {"formula": "In", "space_group": "I4/mmm", "face": "(001)", "cells_in_the_ending": 1, "outer_planes_before_relaxing": "In, In at 2.4 Å", "bare_work_function_eV": 4.01}, "film": {"formula": "PdCu3", "space_group": "Pm-3m", "face": "(100)", "cells_in_the_ending": 1, "outer_planes_before_relaxing": "PdCu, Cu₂ at 1.8 Å", "bare_work_function_eV": 4.93}, "fit": "4 cells of PdCu₃(100) on 5 of In(001), with [001] along [120], in 54.7 Å² and 89 atoms; the film is strained by +0.9% and +0.9% in the plane and −1.1% along its normal", "values": {"work_of_separation_J_per_m2": 2.61, "shortest_distance_across_A": 2.52, "contact_potential_eV": 0.92}, "standard_errors": {}, "definitions": {"work_of_separation_J_per_m2": "The energy to part the interface into two relaxed slabs, with the film still strained.", "shortest_distance_across_A": "The shortest distance between an atom of the substrate and one of the film.", "contact_potential_eV": "The film's work function less the substrate's, on the bare faces that join."}, "search": ["the learned potential PET-MAD, with D3's dispersion, relaxed 32 placings of 2 pairs of endings, and has a work of separation of 2.62 J/m² for this one", "PdCu₃ ends, before relaxing and in one cell of its face, in PdCu, Cu₂ at 1.8 Å"], "other_endings": ["in the same DFT with PdCu₃ ending in Cu₂, PdCu at 1.8 Å, which ranks 0.40 J/m² behind: contact potential +0.59 eV and work of separation 2.21 J/m²"], "bonding": "shortest distance across 2.52 Å (Cu–In, the film's atom first); contacts within 1.17 times their covalent radii and 0.7 Å of both atoms' shortest: Cu–In 16.5 per nm² at 2.52–3.02 Å, Pd–In 18.3 per nm² at 2.69–2.91 Å", "structure": {"cell_A": [[3.307, 6.614, 0.0], [-6.614, 3.307, 0.0], [0.0, 0.0, 38.4]], "symbols": "In In In In In In In In In In In In In In In In In In In In In In In In In Cu Cu Pd Cu Cu Cu Pd Cu Cu Cu Pd Cu Cu Cu Pd Cu Cu Cu Pd Cu Cu Cu Pd Cu Cu Cu Pd Cu Cu Cu Pd Cu Cu Cu Pd Cu Cu Cu Pd Cu Cu Cu Pd Cu Cu Cu Pd Cu Cu Cu Pd Cu Cu Cu Pd Cu Cu Cu Pd Cu Cu Cu Pd Cu", "substrate_atoms": 25, "positions_from_the_learned_potential_A": [[-3.31, 3.31, 7.21], [-1.65, 4.96, 9.57], [-3.31, 3.31, 11.92], [-1.62, 4.89, 14.19], [-4.02, 3.39, 16.63], [-3.31, 6.61, 7.21], [-1.65, 8.26, 9.57], [-3.31, 6.61, 11.92], [-1.61, 8.22, 14.2], [-2.75, 6.11, 16.63], [-3.31, 9.92, 7.21], [-4.96, 4.96, 9.57], [0.0, 0.0, 11.92], [-5.0, 5.01, 14.27], [-3.63, 9.08, 16.63], [0.0, 3.31, 7.21], [1.65, 4.96, 9.57], [0.0, 3.31, 11.92], [1.65, 4.98, 14.11], [0.2, 3.58, 16.54], [0.0, 6.61, 7.21], [-1.65, 1.65, 9.57], [0.0, 6.61, 11.92], [-1.52, 1.75, 14.41], [0.22, 7.06, 16.62], [-0.1, 7.17, 31.19], [0.73, 4.68, 31.19], [-0.92, 5.51, 29.45], [1.56, 6.34, 29.44], [-0.1, 7.17, 27.64], [0.73, 4.68, 27.64], [-0.92, 5.51, 25.86], [1.56, 6.34, 25.86], [-0.09, 7.17, 24.04], [0.73, 4.68, 24.04], [-0.93, 5.53, 22.26], [1.56, 6.33, 22.26], [-0.12, 7.17, 20.43], [0.74, 4.7, 20.49], [-0.87, 5.43, 18.51], [1.57, 6.36, 18.82], [-1.75, 3.86, 31.19], [-0.92, 1.38, 31.19], [-2.58, 2.2, 29.45], [-0.1, 3.03, 29.44], [-1.75, 3.86, 27.64], [-0.92, 1.38, 27.64], [-2.57, 2.2, 25.86], [-0.09, 3.03, 25.86], [-1.75, 3.86, 24.04], [-0.92, 1.38, 24.04], [-2.59, 2.2, 22.26], [-0.1, 3.03, 22.27], [-1.76, 3.88, 20.51], [-0.94, 1.34, 20.52], [-2.55, 2.24, 18.59], [-0.13, 2.97, 18.95], [-3.41, 8.82, 31.19], [-2.58, 6.34, 31.19], [-4.23, 7.16, 29.45], [-1.75, 7.99, 29.44], [-3.41, 8.82, 27.64], [-2.58, 6.34, 27.64], [-4.23, 7.17, 25.86], [-1.75, 7.99, 25.86], [-3.4, 8.82, 24.04], [-2.57, 6.34, 24.04], [-4.22, 7.17, 22.26], [-1.75, 7.99, 22.26], [-3.39, 8.8, 20.44], [-2.56, 6.37, 20.43], [-4.33, 7.16, 18.52], [-1.76, 7.97, 18.67], [-5.06, 5.51, 31.19], [-4.23, 3.03, 31.19], [-5.88, 3.86, 29.45], [-3.4, 4.68, 29.44], [-5.06, 5.51, 27.64], [-4.23, 3.03, 27.64], [-5.88, 3.86, 25.86], [-3.4, 4.68, 25.86], [-5.06, 5.51, 24.04], [-4.23, 3.03, 24.04], [-5.88, 3.84, 22.26], [-3.4, 4.69, 22.27], [-5.03, 5.51, 20.51], [-4.24, 3.02, 20.45], [-5.87, 3.9, 18.61], [-3.39, 4.71, 18.83]], "relaxed_positions_A": [[-3.31, 3.31, 7.21], [-1.65, 4.96, 9.57], [-3.31, 3.31, 11.92], [-1.59, 4.99, 14.36], [-4.05, 3.36, 16.94], [-3.31, 6.61, 7.21], [-1.65, 8.26, 9.57], [-3.31, 6.61, 11.92], [-1.63, 8.26, 14.38], [-2.75, 6.07, 16.93], [-3.31, 9.92, 7.21], [-4.96, 4.96, 9.57], [0.0, 0.0, 11.92], [-4.97, 5.03, 14.49], [-3.64, 9.04, 16.93], [0.0, 3.31, 7.21], [1.65, 4.96, 9.57], [0.0, 3.31, 11.92], [1.66, 5.07, 14.31], [0.2, 3.58, 16.85], [0.0, 6.61, 7.21], [-1.65, 1.65, 9.57], [0.0, 6.61, 11.92], [-1.53, 1.86, 14.71], [0.22, 7.04, 16.92], [-0.11, 7.15, 31.54], [0.72, 4.66, 31.54], [-0.93, 5.49, 29.79], [1.55, 6.32, 29.79], [-0.11, 7.15, 27.99], [0.72, 4.66, 27.99], [-0.93, 5.49, 26.2], [1.55, 6.32, 26.2], [-0.1, 7.15, 24.39], [0.72, 4.66, 24.39], [-0.93, 5.5, 22.58], [1.55, 6.31, 22.59], [-0.13, 7.15, 20.75], [0.73, 4.68, 20.81], [-0.88, 5.41, 18.83], [1.56, 6.34, 19.13], [-1.76, 3.84, 31.54], [-0.93, 1.36, 31.54], [-2.58, 2.18, 29.79], [-0.11, 3.01, 29.79], [-1.76, 3.84, 27.99], [-0.93, 1.36, 27.99], [-2.58, 2.18, 26.2], [-0.1, 3.01, 26.2], [-1.76, 3.84, 24.39], [-0.93, 1.36, 24.39], [-2.6, 2.18, 22.59], [-0.1, 3.01, 22.59], [-1.78, 3.86, 20.82], [-0.95, 1.32, 20.83], [-2.56, 2.21, 18.91], [-0.14, 2.96, 19.27], [-3.41, 8.8, 31.54], [-2.59, 6.32, 31.54], [-4.24, 7.14, 29.79], [-1.76, 7.97, 29.79], [-3.42, 8.8, 27.99], [-2.59, 6.32, 27.99], [-4.24, 7.15, 26.2], [-1.76, 7.97, 26.2], [-3.41, 8.8, 24.39], [-2.58, 6.32, 24.39], [-4.22, 7.15, 22.58], [-1.76, 7.97, 22.58], [-3.39, 8.78, 20.76], [-2.57, 6.35, 20.74], [-4.34, 7.14, 18.84], [-1.77, 7.95, 18.94], [-5.07, 5.49, 31.54], [-4.24, 3.01, 31.54], [-5.89, 3.84, 29.79], [-3.41, 4.66, 29.79], [-5.07, 5.49, 27.99], [-4.24, 3.01, 27.99], [-5.89, 3.84, 26.2], [-3.41, 4.66, 26.2], [-5.06, 5.49, 24.39], [-4.24, 3.01, 24.39], [-5.89, 3.83, 22.59], [-3.41, 4.67, 22.59], [-5.04, 5.49, 20.82], [-4.25, 2.99, 20.77], [-5.88, 3.88, 18.92], [-3.4, 4.68, 19.13]], "largest_force_eV_per_A": 0.025}, "notes_on_the_results": {"known_limit": "Where a line on other endings gives only their values, their warnings weren't printed. Such an ending may have a field, charge in its bands, next to no gap or rearranged atoms, as about half of those in a test of junctions did. "}, "run_times": ["structure search with the learned potential PET-MAD and D3 (89 atoms): 100 s on 16 vCPUs (Intel Xeon).", "r²SCAN+rVV10 relaxation of a slab in our DFT code, 5 runs (25 to 89 atoms): 35 to 290 s each on 16 vCPUs (AMD EPYC, Intel Xeon).", "r²SCAN+rVV10 single point of a slab in our DFT code, 5 runs (25 to 89 atoms): 9 to 446 s each on 16 vCPUs (AMD EPYC, Intel Xeon)."]}